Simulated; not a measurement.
{"formula": "RbK2BiBr6", "space_group": "R3", "property": "refractive index and optical absorption", "method": {"name": "r²SCAN with spin–orbit coupling, by independent particles, with the shift that would give HSE06's gap without the coupling, and without excitons, local fields or phonons", "program": "dft", "known_error": "In our tests it missed 15 measured gaps of compounds of Tl, Pb or Bi by 0.4 eV on average, mostly too low, and eight refractive indices were 4% too high."}, "notes": ["Each transition is smeared by 0.1 eV, which limits how well an onset is placed.", "The remaining notes are on the crystal's structure and ground state.", "Without spin–orbit coupling, the gap in r²SCAN+rVV10 of a compound of Pb, Bi or Po can be far wider than the real one, as it is in PbTe and Bi₂Te₃.", "With spin–orbit coupling a gap in r²SCAN+rVV10 is usually too narrow, so it needn't be nearer the real one than the gap without."], "structure": {"cell": {"a": 8.125, "c": 20.581}, "sites": [["Rb", "3a", 0, 0, 0], ["K", "3a", 0, 0, 0.2054], ["K", "3a", 0, 0, 0.7219], ["Bi", "3a", 0, 0, 0.5142], ["Br", "9b", 0.052, 0.3478, 0.1065], ["Br", "9b", 0.0616, 0.6725, 0.2676]], "relaxed_in": "r²SCAN+rVV10", "starting_structure": "a calculated one from the Alexandria database"}, "values": {"refractive_index_at_long_wavelengths": 1.85, "electronic_permittivity": 3.42, "refractive_index_at_589_nm": 1.95, "refractive_index_at_589_nm_by_polarisation": {"across c": 1.95, "along c": 1.94}, "birefringence_at_long_wavelengths": 0.004, "birefringence_at_589_nm": 0.003, "abbe_number": 10, "onset_of_direct_absorption_at_1_per_μm_eV": 3.44, "onset_above_band_gap_eV": 0.02, "onset_of_direct_absorption_at_10_per_μm_eV": 3.44, "direct_absorption_at_589_nm_per_μm": 0, "efficiency_of_an_ideal_solar_cell_0.5_μm_thick_by_direct_absorption_percent": 1.5}, "ground_state": {"method": "r²SCAN+rVV10", "program": "dft", "energy_above_hull_meV_per_atom": 45, "magnetic_order": "none"}, "notes_on_the_results": {"notes": ["Every transition is moved up by 0.45 eV, which without the coupling would make the least direct gap 4.58 eV, as in HSE06. The coupling narrows r²SCAN's least direct gap by 1.14 eV, to 2.99 eV, which the shift makes 3.44 eV. It narrows r²SCAN's band gap by 1.14 eV, and the same change turns the 4.56 eV in HSE06 into 3.42 eV.", "Up to 10 eV, the mean ε₂, smoothed by 0.1 eV, has 5 peaks, of which the lowest in energy and the most prominent are 4.1 at 3.5 eV, 4.2 at 4.5 eV, 3.4 at 5.2 eV and 5.0 at 6.2 eV.", "Without the coupling, by the same functional and shift, absorption would reach 1 per μm at 4.58 eV, which is 0.02 eV above its band gap of 4.56 eV; the index at 589 nm would be 1.88; the Abbe number would be 17.2; a film's efficiency would be 0.0%."]}, "run_times": {"this_property": ["r²SCAN single point, 2 runs (10 atoms): 10 s (3×3×3 k-mesh) and 19 s (100 k-points) on 4 vCPUs (Intel Xeon).", "r²SCAN single point with band energies, 2 runs (10 atoms, 3×3×3 k-mesh): 27 s (bands at 35 k-points) and 30 s (bands at 44 k-points) on 4 vCPUs (Intel Xeon).", "HSE06 single point with band energies (10 atoms, 16 k-points, bands at 5 k-points): 29 s on 16 vCPUs (Intel Xeon).", "r²SCAN+SOC single point with band energies (10 atoms, 3×3×3 k-mesh, with a search for the band edges over many further k-points): 13 s on 16 vCPUs (Intel Xeon).", "r²SCAN+SOC single point with independent-particle optics (10 atoms, 50 k-points, 1,350-point k-mesh for the optics, 216 bands): 7.5 min on 16 vCPUs (Intel Xeon).", "r²SCAN single point with independent-particle optics (10 atoms, 50 k-points, 1,350-point k-mesh for the optics, 108 bands): 78 s on 16 vCPUs (Intel Xeon).", "r²SCAN single point with independent-particle optics (10 atoms, 50 k-points, 108 bands, k·p interpolation between the k-points): 46 s on 4 vCPUs (Intel Xeon).", "Together these used 2.7 vCPU-hours."]}}